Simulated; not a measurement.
{"formula": "LaYInGa", "space_group": "P4mm", "property": "relaxed structure and formation energy", "method": {"name": "r²SCAN", "program": "dft", "known_error": "On alloys and other crystals with few anions or none in our tests, it missed measured formation enthalpies by 0.05 eV per atom and volumes by 1.5% on average. Its competing phases and elements may have used any of our builds. Put on one zero, their energies agreed within 0.13 meV per atom in nine of ten, but about one magnetic run in fifty ended in another state."}, "notes": ["A learned potential took the relaxation's first steps, and DFT finished it. No distortion of lower symmetry was looked for, except any that an order of spins or orbitals brings, so the crystal may be unstable against one.", "The hull is built from a list of measured and predicted phases of these elements, in the same method. Most of those were relaxed by a learned potential and then loosely by DFT, which in a few left the potential's cell as it was.", "In our tests the cohesive energies of 22 transition metals missed by 0.4 eV per atom on average, and a compound carries its elements' errors in proportion.", "The states at the Fermi level are averaged over about 0.1 eV.", "Our list of phases has no other structure of this formula, so none was compared."], "structure": {"cell": {"a": 3.739, "c": 7.628}, "sites": [["La", "1a", 0, 0, 0], ["Y", "1a", 0, 0, 0.4719], ["In", "1b", 0.5, 0.5, 0.715], ["Ga", "1b", 0.5, 0.5, 0.259]], "relaxed_in": "r²SCAN", "before_relaxation": {"source": "a calculated one from the Alexandria database", "space_group": "P4mm", "cell": {"a": 3.721, "c": 7.73}, "sites": [["La", "1a", 0, 0, 0], ["Y", "1a", 0, 0, 0.4711], ["In", "1b", 0.5, 0.5, 0.7169], ["Ga", "1b", 0.5, 0.5, 0.2548]]}}, "values": {"formation_energy_eV_per_atom": -0.632, "energy_above_hull_meV_per_atom": 80, "cohesive_energy_eV_per_atom": 3.95, "band_gap_eV": 0.0, "states_at_fermi_level_per_eV_per_atom": 0.59, "unenhanced_sommerfeld_coefficient_mJ_per_K2_per_mol_of_atoms": 1.39, "density_g_per_cm3": 6.42, "volume_Å3_per_atom": 26.65, "magnetic_order": "none", "dimensions_of_bonding": 3, "is_polar": true, "nearest_neighbours_Å": {"Y–Ga": 3.1, "Y–In": 3.23, "La–Ga": 3.3}, "neighbours": {"La": "4 Ga at 3.30 Å, 4 In at 3.42 Å, 1 Y at 3.60 Å and 4 La at 3.74 Å", "Y": "4 Ga at 3.10 Å, 4 In at 3.23 Å and 1 La at 3.60 Å", "In": "4 Y at 3.23 Å, 4 La at 3.42 Å, 1 Ga at 3.48 Å and 4 In at 3.74 Å", "Ga": "4 Y at 3.10 Å, 4 La at 3.30 Å and 1 In at 3.48 Å"}, "shortest_distances_of_other_pairs_Å": {"Y–Y": 3.74, "Ga–Ga": 3.74}, "lowest_mixture_of_other_formulas": [{"formula": "YGa", "space_group": "Cmcm", "share_of_atoms": 0.5, "formation_energy_eV_per_atom": -0.764, "structure_is_from": "the Materials Project"}, {"formula": "LaIn", "space_group": "I4/mmm", "share_of_atoms": 0.5, "formation_energy_eV_per_atom": -0.66, "structure_is_from": "our own calculations"}], "energy_above_that_mixture_meV_per_atom": 80}, "notes_on_the_results": {"notes": ["The formation energy is relative to double hcp La, hcp Y (ferromagnetic in r²SCAN, unlike the real metal; the moments lower that metal by about 40 meV per Y atom), tetragonal In and α-Ga.", "No lower state came from starting with parallel or opposed spins. The first, coarse run had moments, which died in the relaxation."]}, "run_times": {"relaxation_and_ground_state": ["The learned potential PET-MAD, first guess at the structure, which DFT may not use (4 atoms): 16 s on 4 vCPUs (AMD EPYC).", "r²SCAN single point, 12 runs: from 7 s (4 atoms, 294 k-points, light settings) to 41 s (8 atoms, 196 k-points, spin-polarised, light settings) on 4 vCPUs (AMD EPYC), summing to 3.5 min.", "r²SCAN relaxation, 2 runs (4 atoms, 384 k-points, spin-polarised, 6 steps): 37 to 48 s each on 4 vCPUs (AMD EPYC).", "r²SCAN relaxation (4 atoms, 1,944 k-points, 5 steps): 21 s on 16 vCPUs (AMD EPYC).", "r²SCAN single point with band energies (4 atoms, 432 k-points, bands at 205 k-points): 27 s on 4 vCPUs (AMD EPYC).", "Together these used 28 vCPU-minutes."]}}